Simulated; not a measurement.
{"formula": "Sr2SnGeSe4", "space_group": "P2/m", "property": "large polarons", "method": {"name": "r²SCAN+rVV10, by Fröhlich's model and Feynman's solution of it, from the band masses, the Born charges and the vibrations at Γ, with the response to a field in r²SCAN", "program": "dft", "known_error": "In our tests on six simple semiconductors and halides, the electrons' coupling lay within 20% of the value that follows from measurements in five (listed by Devreese, arXiv:cond-mat/0004497) and was half of it in CuCl (whose measured phonon we took from memory), and holes, edges of d or f bands and compounds of Pb, Bi or Po weren't tested."}, "notes": ["Spin–orbit coupling is left out. Where an edge is made of the levels of Sn or Se, other than s levels, it can change that carrier's mass severalfold, and the other values change with the mass.", "Masses are in electron masses, at the polar phonons' energy from each band edge, and α is the Fröhlich coupling. The model leaves out short-range forces, which can trap a carrier whatever its α.", "Here k is in the reciprocal vectors of the cell that is given.", "The remaining notes are on the crystal's structure and ground state.", "The gap in r²SCAN+rVV10 is typically 20 to 30% too narrow, by our tests."], "caution": "Some of these results are doubtful; see the notes after them.", "structure": {"cell": {"a": 7.417, "b": 4.279, "c": 7.427, "beta": 109.4}, "sites": [["Sr", "1a", 0, 0, 0], ["Sr", "1e", 0.5, 0.5, 0], ["Sn", "1f", 0, 0.5, 0.5], ["Ge", "1g", 0.5, 0, 0.5], ["Se", "2m", 0.2542, 0, 0.7387], ["Se", "2n", 0.2633, 0.5, 0.267]], "relaxed_in": "r²SCAN+rVV10", "starting_structure": "a calculated one from the Alexandria database"}, "values": {"electron_frohlich_coupling": null, "electron_polaron_binding_meV": null, "electron_polaron_mass_m_e": null, "hole_frohlich_coupling": null, "hole_polaron_binding_meV": null, "hole_polaron_mass_m_e": null, "mean_longitudinal_polar_phonon_meV": null}, "ground_state": {"method": "r²SCAN+rVV10", "program": "dft", "energy_above_hull_meV_per_atom": 126, "magnetic_order": "none"}, "notes_on_the_results": {"notes": ["A vibration at Γ is imaginary, at 66i cm⁻¹, so the crystal would distort. That vibration's kinetic energy is 75% Ge and 22% Se.", "ε∞ is 8.71. What follows is for the undistorted crystal, and leaves out any vibration that stays imaginary with the long wave's own field. By the others, 1/ε∞ − 1/ε₀, as a mean over directions, is 0.106. The longitudinal polar modes that screen most lie between 8 and 25 meV. One mean stands for them only roughly. Of all this, only ε∞ counts as a value.", "Electrons, at the zone-boundary point k = (0, 0, 0.5): the conductivity mass is 0.24, and α uses ⟨√m⟩² = 0.27. Summed over the polar modes, α is 1.57, and with a mean phonon of 18 meV the length √(ħ/2mω) is 28.6 Å. The polaron is bound by 28.0 meV, and its mass is 0.34. With the band's anisotropy, the coupling is taken to add to the polaron's mass as α = 1.79 would in a round band. By direction and band, the masses run from about 0.17 to 0.77 or more, so one mass stands for them only roughly. None of these numbers for the electrons counts as a value, since the crystal would distort.", "Holes, at the zone-boundary point k = (0, 0, 0.5): the conductivity mass is 0.44, and α uses ⟨√m⟩² = 0.45. Summed over the polar modes, α is 2.06, and with a mean phonon of 17 meV the length √(ħ/2mω) is 22.1 Å. The polaron is bound by 36.9 meV, and its mass is 0.66. Another valley at the zone-boundary point k = (0.5, 0, 0), 0.05 eV further from the gap, is left out. None of these numbers for the holes counts as a value, since the crystal would distort.", "With so narrow a calculated gap, ε∞ and a light band's mass can be far off, and the polarons' values with them."]}, "run_times": {"this_property": ["r²SCAN+rVV10 finite-difference Γ-point phonons with their ground state (8 atoms, 120 k-points): 1.7 min on 16 vCPUs (Intel Xeon).", "r²SCAN DFPT permittivity and Born charges with their ground state (8 atoms, 120 k-points, 539-point k-mesh for the density and further k-points of its own for the field's response): 2.5 min on 16 vCPUs (Intel Xeon).", "r²SCAN+rVV10 single point with band energies (8 atoms, 48 k-points, bands at 105 k-points): 9 s on 16 vCPUs (Intel Xeon).", "r²SCAN+rVV10 single point with band energies, 2 runs (8 atoms, 48 k-points, bands at 22 k-points): 16 s each on 4 vCPUs (Intel Xeon).", "Together these used 73 vCPU-minutes."]}}